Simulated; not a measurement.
{"formula": "ZrTe3O8", "space_group": "Ia-3", "property": "lattice thermal conductivity", "of": {"temperature_K": 300}, "method": {"name": "harmonic phonons by finite displacements in r²SCAN", "program": "Our DFT code for the forces and phonopy 4.13 for the interpolation, with our own scripts for the force constants and sums", "known_error": "In our tests of r²SCAN, 11 of 136 crystals with a measured structure had an imaginary mode, and in 7 crystals whose lowest mode was at 20i to 73i cm⁻¹, VASP's lay within 9 cm⁻¹ of it."}, "notes": ["The values leave out spin–orbit coupling.", "The remaining notes are on the crystal's structure and ground state.", "The gap in r²SCAN is typically 20 to 30% too narrow, by our tests.", "With spin–orbit coupling a gap in r²SCAN is usually too narrow, so it needn't be nearer the real one than the gap without."], "caution": "Some of these results are doubtful; see the notes after them.", "structure": {"cell": {"a": 11.391}, "sites": [["Zr", "8a", 0, 0, 0], ["Te", "24d", 0.203, 0, 0.25], ["O", "16c", 0.1667, 0.1667, 0.1667], ["O", "48e", 0.0637, 0.1394, 0.5996]], "relaxed_in": "r²SCAN", "starting_structure": "a measured one from the Crystallography Open Database"}, "values": {"conductivity_W_per_m_K": null}, "ground_state": {"method": "r²SCAN", "program": "our DFT code", "energy_above_hull_meV_per_atom": 0, "magnetic_order": "none"}, "notes_on_the_results": {"notes": ["No conductivity was calculated, since the Boltzmann equation needs every phonon to be real.", "There are imaginary modes at 2 of the 2 wavevectors that were calculated. The lowest calculated mode is 79i cm⁻¹ at H. It has 89% of its kinetic energy on Te. Te moves furthest. So the crystal would distort at 0 K, unless zero-point motion prevents it. Heat can make such a structure stable, which harmonic phonons can't show.", "The remaining notes are on the crystal's structure and ground state.", "The ground state's band edges weren't searched for again with spin–orbit coupling, so its gap with that may be too wide."]}, "run_times": {"this_property": ["Our DFT code, r²SCAN single point (48 atoms, 16 k-points): 31 s on 4 vCPUs (AMD EPYC).", "Our DFT code, r²SCAN single point, 21 runs: from 20 s (48 atoms, 16 k-points) to 49 s (96 atoms, 2×2×2 k-mesh) on 16 vCPUs (AMD EPYC), summing to 11 min.", "Our DFT code, r²SCAN DFPT permittivity and Born charges with their ground state (48 atoms, 3×3×3 k-mesh, further k-points of its own for the field's response): 54 s on 16 vCPUs (AMD EPYC).", "phonopy, phonon spectrum and thermal properties from given force constants (48 atoms): 12 s on 4 vCPUs (Intel Xeon).", "phonopy, phonon density of states from given force constants (48 atoms): 2 s on 4 vCPUs (Intel Xeon).", "Together these used 3.1 vCPU-hours."]}}